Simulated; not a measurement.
{"material": "amorphous Si₆₀Ca₄₀ oxynitride with 19% N", "family": "silicate glasses and oxynitrides", "design": {"base": "Si", "second": "Ca", "second_percent": 40, "third": null, "third_percent": 0, "fourth": null, "fourth_percent": 0, "nitrogen": 19}, "nominal_atomic_percent": {"Ca": 16.25, "N": 11.28, "O": 48.09, "Si": 24.38}, "method": "One cell of this glass, which learned potentials quenched from the melt and DFT then relaxed. One cell's values scatter about the glass's. Springs kept the hot anions from pairing. So fast a quench leaves more disorder than a real glass has, and the composition may really crystallise or unmix. VASP then calculated the cells in r²SCAN+rVV10 at one k-point, without spin. A cell counts as relaxed if no force is over 0.15 eV/Å. A learned potential proposes how the ions follow a strain or a field, and directions in which it slides are pinned. That can leave one cell's modulus a fifth too high. The moduli are Voigt's averages, an upper bound. Neighbours are counted within 1.32 times the cation's usual distance to its three nearest anions, and their means are over the cations. The mean bond length averages each kind of bond's median. The formation energy is from the elements' crystals and molecules, whose runs had their own cutoff and k-meshes, with no correction. The electrons' responses are plain r²SCAN's. The spectrum is of independent electrons on a finer mesh, with the empty bands raised by HSE06's shift. Tauc's line is fitted where α is 30,000 to 200,000 per cm, and no gap is given where it ends well below the cells' lowest transitions. The index is at 633 nm, from ε∞ in a finite field, with that spectrum's dispersion.", "check_against_measurements": {"summary": "Against measurements on dense films and bulk glasses of oxides and oxynitrides, this method's mean error, and its root-mean-square error in a change, were: density 1% low and 5% (45 cases); Young's modulus 18% low and 21% (29 cases); index 1% high and 3% (34 cases); dielectric constant κ 3% low and 37% (76 cases); Tauc gap 13% low and 23% (31 cases, and 1 with no value). Over amorphous materials of all sorts, they were 1% high and 2% for 50 bond lengths, and 1% high and 13% for 53 coordination numbers. No formation energy or thermal conductivity was compared.", "properties": {"density": {"bar": "met", "least_change_taken_as_resolved": "12%"}, "Young's modulus": {"bar": "missed, with an error in a change of 21% (23% among films), against a bar of 11% and 64% for predicting no change", "least_change_taken_as_resolved": "26%"}, "refractive index": {"bar": "missed, with an error in a change of 4.1% among films, against a bar of 3.5% and 19% for predicting no change", "least_change_taken_as_resolved": "7%"}, "dielectric constant κ": {"bar": "missed, with an error in a change of 37% (45% among films), against a bar of 15% and 90% for predicting no change", "least_change_taken_as_resolved": "57%"}, "Tauc gap": {"bar": "missed, with an error in a change of 23%, against a bar of 9% and 39% for predicting no change", "least_change_taken_as_resolved": "26%"}, "mean bond length": {"bar": "missed, with an error in a change of 2.7% among films, against a bar of 2% and 22% for predicting no change", "least_change_taken_as_resolved": "4%"}, "mean coordination number": {"bar": "missed, with an error in a change of 13% (15% among films), against a bar of 10% and 69% for predicting no change", "least_change_taken_as_resolved": "17%"}}}, "atoms_in_the_cell": {"Ca": 17, "N": 12, "O": 49, "Si": 25}, "density_g_per_cm3": 2.767, "youngs_modulus_gpa": 77.592, "mean_coordination": 4.857, "mean_bond_length_angstrom": 2.051, "formation_energy_ev_per_atom": -2.758, "static_dielectric_constant": 9.055, "refractive_index": 1.698, "tauc_gap_ev": 5.227, "bulk_modulus_gpa": 68.73, "shear_modulus_gpa": 29.573, "electronic_dielectric_constant": 2.824, "hse06_gap_between_levels_at_gamma_ev": 4.121, "failures": [], "structure_from_the_learned_potential": {"cubic_cell_side_angstrom": 11.239, "positions_angstrom": {"Ca": [[8.864, 1.881, 3.641], [11.164, 7.035, 2.491], [3.399, 6.304, 3.317], [6.896, 6.282, 0.105], [5.865, 3.417, 9.814], [0.702, 4.724, 10.608], [6.583, 0.035, 0.528], [9.952, 8.91, 8.229], [2.366, 1.839, 9.493], [8.685, 0.764, 9.15], [1.65, 0.827, 5.826], [0.857, 8.305, 5.473], [3.997, 9.547, 6.137], [3.868, 7.927, 11.059], [8.322, 9.285, 3.298], [2.407, 4.464, 6.587], [10.729, 0.512, 0.729]], "N": [[8.965, 5.54, 4.768], [0.694, 5.347, 4.197], [7.035, 3.953, 1.097], [0.699, 8.386, 9.299], [1.175, 6.416, 7.275], [10.348, 5.378, 9.021], [1.823, 10.67, 10.835], [5.264, 7.67, 6.782], [10.588, 3.183, 3.937], [3.46, 9.736, 1.804], [7.781, 8.086, 5.348], [4.624, 5.371, 10.575]], "O": [[6.032, 8.143, 10.323], [11.011, 9.027, 0.482], [3.285, 3.192, 0.364], [6.773, 0.889, 4.951], [6.265, 1.12, 7.502], [9.437, 3.754, 10.911], [7.583, 8.499, 8.055], [1.915, 2.88, 4.971], [4.94, 2.606, 5.866], [8.679, 8.41, 10.319], [0.865, 2.421, 0.086], [2.386, 0.981, 1.712], [9.044, 7.652, 1.58], [4.387, 0.342, 0.015], [4.28, 2.478, 8.502], [6.234, 9.984, 6.342], [2.193, 10.309, 4.476], [7.48, 1.965, 10.603], [7.592, 4.786, 9.39], [4.209, 8.721, 3.894], [3.944, 5.673, 5.353], [4.484, 5.219, 7.809], [5.063, 7.504, 1.734], [2.291, 8.789, 7.147], [1.713, 3.455, 2.401], [10.95, 10.239, 6.473], [4.545, 4.69, 2.016], [8.826, 10.276, 1.099], [8.499, 11.18, 6.886], [10.547, 10.722, 9.809], [10.291, 1.586, 6.224], [10.189, 7.929, 4.282], [9.446, 2.917, 8.367], [1.765, 8.041, 3.256], [6.269, 9.878, 2.403], [2.386, 5.759, 0.89], [8.982, 1.872, 1.462], [6.517, 5.377, 6.161], [0.9, 2.437, 7.786], [2.394, 4.475, 9.189], [7.475, 3.288, 5.031], [10.669, 4.347, 6.512], [7.185, 10.499, 9.721], [5.751, 2.652, 3.241], [9.904, 6.995, 6.778], [3.653, 0.51, 6.842], [9.444, 11.095, 4.375], [3.081, 7.068, 9.118], [6.532, 5.161, 3.52]], "Si": [[7.375, 4.945, 4.89], [9.354, 8.849, 0.545], [4.976, 8.967, 2.403], [2.716, 9.342, 3.319], [10.886, 5.856, 7.536], [9.863, 0.003, 5.901], [3.638, 5.506, 9.183], [2.049, 2.47, 1.187], [3.669, 4.805, 0.607], [3.051, 11.024, 0.698], [6.108, 2.388, 4.794], [1.015, 3.627, 3.857], [6.736, 8.376, 6.61], [9.113, 4.323, 9.368], [7.222, 8.914, 9.612], [5.036, 6.072, 6.475], [8.227, 2.914, 0.487], [1.791, 7.702, 8.226], [6.023, 4.076, 2.393], [0.567, 9.691, 10.32], [10.436, 4.663, 4.701], [6.956, 0.149, 6.411], [10.68, 2.793, 7.268], [9.153, 7.199, 5.29], [4.698, 1.652, 7.227]]}}, "structure_relaxed_by_dft": {"cubic_cell_side_angstrom": 11.192, "positions_angstrom": {"Ca": [[8.757, 1.912, 3.556], [11.126, 6.965, 2.374], [3.098, 6.065, 3.465], [6.882, 6.36, 0.227], [5.767, 3.519, 9.723], [0.642, 4.609, 10.583], [6.593, 0.065, 0.525], [9.907, 8.966, 8.132], [2.328, 1.655, 9.486], [8.631, 0.832, 9.107], [1.617, 0.701, 5.842], [0.83, 8.266, 5.421], [3.992, 9.482, 6.058], [3.957, 7.999, 10.971], [8.291, 9.266, 3.264], [2.44, 4.309, 6.74], [10.677, 0.508, 0.757]], "N": [[8.948, 5.506, 4.748], [0.736, 5.278, 4.164], [6.993, 3.997, 1.116], [0.664, 8.386, 9.204], [1.231, 6.386, 7.23], [10.306, 5.381, 8.957], [1.837, 10.615, 10.788], [5.233, 7.631, 6.743], [10.547, 3.14, 3.896], [3.475, 9.605, 1.768], [7.751, 8.045, 5.281], [4.547, 5.458, 10.612]], "O": [[6.046, 8.118, 10.213], [10.978, 8.984, 0.473], [3.325, 3.18, 0.387], [6.726, 0.891, 4.923], [6.219, 1.111, 7.486], [9.377, 3.754, 10.839], [7.589, 8.478, 7.962], [1.856, 2.798, 5.08], [4.883, 2.583, 5.853], [8.691, 8.402, 10.212], [0.899, 2.365, 0.169], [2.497, 0.927, 1.716], [8.984, 7.558, 1.489], [4.42, 0.23, 11.159], [4.17, 2.473, 8.458], [6.208, 9.936, 6.284], [2.215, 10.218, 4.413], [7.358, 2.037, 10.497], [7.526, 4.851, 9.362], [4.203, 8.562, 3.848], [3.913, 5.539, 5.425], [4.514, 5.21, 7.887], [5.247, 7.504, 1.623], [2.262, 8.804, 7.07], [1.847, 3.338, 2.51], [10.92, 10.237, 6.373], [4.484, 4.732, 2.069], [8.783, 10.204, 1.092], [8.468, 11.142, 6.844], [10.513, 10.727, 9.771], [10.263, 1.612, 6.208], [10.148, 7.89, 4.171], [9.337, 2.959, 8.297], [1.731, 7.948, 3.232], [6.237, 9.905, 2.457], [2.24, 5.653, 0.967], [8.864, 1.834, 1.381], [6.513, 5.341, 6.196], [0.858, 2.447, 7.875], [2.36, 4.539, 9.205], [7.436, 3.273, 5.028], [10.663, 4.341, 6.475], [7.192, 10.483, 9.651], [5.703, 2.671, 3.227], [9.941, 7.024, 6.688], [3.623, 0.46, 6.836], [9.379, 11.105, 4.313], [3.087, 7.139, 9.073], [6.499, 5.175, 3.545]], "Si": [[7.354, 4.935, 4.902], [9.324, 8.795, 0.503], [5.014, 8.889, 2.396], [2.727, 9.217, 3.271], [10.881, 5.865, 7.49], [9.811, 0.057, 5.839], [3.6, 5.572, 9.205], [2.126, 2.421, 1.231], [3.604, 4.821, 0.658], [3.085, 10.915, 0.691], [6.058, 2.39, 4.78], [1.032, 3.533, 3.897], [6.707, 8.328, 6.545], [9.039, 4.366, 9.305], [7.231, 8.896, 9.515], [5.021, 6.017, 6.504], [8.131, 2.942, 0.445], [1.788, 7.71, 8.162], [5.97, 4.115, 2.407], [0.567, 9.662, 10.258], [10.413, 4.628, 4.67], [6.914, 0.152, 6.381], [10.625, 2.815, 7.264], [9.134, 7.173, 5.218], [4.647, 1.627, 7.211]]}}, "run_times": ["melt and quench on the learned potential PET-MAD-S 1.6 (with VASP's single points, to correct its pressure), 6 runs (94 to 106 atoms): 3,851 to 8,976 s each on 4 vCPUs (AMD EPYC, Intel Xeon).", "r²SCAN+rVV10 relaxation in VASP, 6 runs (94 to 106 atoms): 440 to 2,496 s each on 16 vCPUs (AMD EPYC).", "r²SCAN response to a field in VASP, 4 runs (96 to 106 atoms): 1,685 to 2,084 s each on 16 vCPUs (AMD EPYC).", "r²SCAN+rVV10 force constants in VASP, 4 runs (96 to 106 atoms): 563 to 932 s each on 16 vCPUs (AMD EPYC).", "r²SCAN+rVV10 elastic constants in VASP, 6 runs (94 to 106 atoms): 946 to 1,177 s each on 16 vCPUs (AMD EPYC).", "HSE06 levels in VASP, 4 runs (96 to 106 atoms): 185 to 229 s each on 16 vCPUs (AMD EPYC).", "r²SCAN optical spectrum in VASP, 4 runs (96 to 106 atoms): 679 to 924 s each on 16 vCPUs (AMD EPYC)."]}